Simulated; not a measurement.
{"formula": "Sr2RhTaO6", "space_group": "I4/m", "property": "point defect", "of": {"defect": "Ta on Rh's site"}, "method": {"name": "HSE06 supercell at one k-point, with the atoms held where r²SCAN left them after a search in PBEsol, and corrected for its size", "program": "VASP 6.6.1, with our DFT code for the band gap and the permittivities, and pydefect 0.10.1 for the correction"}, "notes": ["Charges from +2 to 0 were calculated, in a supercell of 60 atoms whose images lie 9.7 Å apart. There, at one mean-value k-point, away from Γ, VASP relaxed nine defect structures with PBEsol, and then, with r²SCAN, the best at each charge that the defect held. A relaxation stops, often at its first step in the second functional, once it is predicted to gain under 4 meV more in the first or 8 meV in the second, and that gain is counted. One that runs out of steps may have up to 50 meV left. The size correction (after Kumagai and Oba) uses a static permittivity of 18 to 21 by axis.", "Where Ta has a partly filled d or f shell, its levels are less sure, since its structures and spins come from semilocal functionals, and a hybrid too can misplace such a shell.", "Only the nearest neighbours are listed, so longer bonds may be left out.", "In such a compound of Rh and Ta, HSE06's gap may be too wide as well as too narrow, and the levels' depths err with it.", "The remaining notes are on the crystal's structure and ground state.", "In our tests on compounds of Rh, Ir, Pd, Pt or Au with oxygen or a halogen, the gap in r²SCAN was typically 30 to 50% narrower than HSE06's, which may itself be too wide."], "caution": "Some of these results are doubtful; see the notes after them.", "values": {"host_band_gap_eV": 3.02, "stable_charges": null, "transition_levels": [{"charges": "+2/+1", "above_valence_band_eV": null, "below_conduction_band_eV": null}, {"charges": "+1/0", "above_valence_band_eV": null, "below_conduction_band_eV": null}]}, "structure": {"cell": {"a": 5.593, "c": 8.001}, "sites": [["Sr", "4d", 0, 0.5, 0.25], ["Rh", "2a", 0, 0, 0], ["Ta", "2b", 0, 0, 0.5], ["O", "4e", 0, 0, 0.2534], ["O", "8h", 0.2157, 0.2913, 0]], "relaxed_in": "r²SCAN", "starting_structure": "a calculated one, made by putting other elements into a structure from the Materials Project or the Crystallography Open Database and relaxing it with the learned potential PET-OMat"}, "ground_state": {"method": "r²SCAN", "program": "our DFT code", "energy_above_hull_meV_per_atom": 0, "magnetic_order": "none"}, "notes_on_the_results": {"notes": ["VASP then ran HSE06 on two of the defect's structures and on the perfect cell, with the atoms held. Those are the states that were stable in r²SCAN or might become so, with any other spin that lay lowest in PBEsol but that neither of the two could hold, and the hybrid hasn't tested any other charge. The valence-band top is the perfect cell's highest level, moved by r²SCAN's step from its k-point to the true top, and the gap of 3.0 eV is HSE06's by our DFT code. These values leave out spin–orbit coupling, which narrows the ground state's gap by 0.04 eV.", "As the Fermi level rises through the gap, the defect's charge seems to go from +2 to +1, then 0. (+2/+1) isn't settled: at a charge of +1, the study in r²SCAN, with self-interaction taken out, traps its electron, and the hybrid binds it less than that study does, and by under 0.6 eV if at all, on a structure from that study. (+1/0) isn't settled: at a charge of +1, the study in r²SCAN, with self-interaction taken out, traps its electron, and the hybrid binds it less than that study does, and by under 0.6 eV if at all, on a structure from that study. It isn't known whether the defect can turn negative.", "Counting from the valence-band top, the study from r²SCAN's energies, in the same gap, has (+2/+1) at 2.65 eV; (+1/0) not settled. That study's energy at a charge of +1 isn't plain r²SCAN's, whose self-interaction tends to spread a carrier. The trapped electron's energy is taken from its orbital, as calculated in the same structure without that carrier.", "At a charge of +2, it has 6 O at 1.97 Å, where Rh had 6 O at 2.03 Å.", "With self-interaction taken out, the study in r²SCAN traps an electron 0.37 eV from the conduction-band bottom, at a charge of +1. Methods can differ by half an eV or more on such a carrier, even on one structure.", "These further numbers aren't settled. A state at a charge of +1 isn't counted, since a carrier is bound less than in r²SCAN with its self-interaction taken out. If it is counted, then by HSE06's own states, at +2 and +1, (+2/+1) lies 0.27 eV below the conduction-band bottom.", "Another form of this crystal is 1 meV per atom lower, so this one may be unstable to a distortion that this supercell can't hold."], "on_the_method": {"known_error": "This sort of defect wasn't checked systematically, but donors' levels deeper than 0.1 eV were 0.3 eV from measured ones on average, and anion vacancies' 0.5 eV."}}, "run_times": {"this_property": ["Our DFT code, HSE06 single point with band energies (10 atoms, 4×4×4 k-mesh, bands at 3 k-points): 24 s on 16 vCPUs (AMD EPYC).", "Our DFT code, r²SCAN single point with band energies (10 atoms, 6×6×6 k-mesh, bands at 4 k-points): 12 s on 4 vCPUs (AMD EPYC).", "Our DFT code, r²SCAN DFPT Γ-point phonons, permittivity and Born charges with their ground state (10 atoms, 5×5×5 k-mesh, further k-points of its own for the field's response): 26 s on 16 vCPUs (AMD EPYC).", "pydefect, finite-size charge corrections, 15 runs: 2 to 3 s each on 4 vCPUs (AMD EPYC), summing to 36 s.", "Its runs, timed or not, include those on the perfect crystal, and the semilocal search for the defect's structures."]}}